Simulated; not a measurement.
{"formula": "Fe4Pt5Cu", "space_group": "P4/mmm", "property": "Bader charges", "method": {"name": "r²SCAN, with Bader's analysis of the density", "program": "our DFT code", "known_error": "In our tests on over 100 crystals, our DFT code's and VASP's mean charges of an element differed by 0.01 e in the median, and by about 0.3 e at most, in perchlorates, where our DFT code's match a calculation with all the electrons."}, "notes": ["Sites are numbered by element in the order of the structure's list, and are given only where an element's atoms differ by 0.05 e or more.", "A Bader charge is not an oxidation state: in a salt it's usually smaller, and in an alloy it also counts how the atoms share the space.", "Our own script averages the atoms' charges, and gives any maximum of the density on a bond between two like atoms of a non-metal or metalloid to those atoms.", "Electrons between the atoms, as in an electride, count as an atom's unless the density has a maximum there.", "The values leave out spin–orbit coupling.", "The remaining notes are on the crystal's structure and ground state.", "r²SCAN puts the magnetic metals Cr, Fe and Co too low in energy beside many of their compounds, so one that has been made can seem unstable, most of all where that element is among its competing phases.", "r²SCAN can give a metal moments that are too large, or that the real one lacks, and can choose the wrong order."], "structure": {"cell": {"a": 2.741, "c": 18.391}, "sites": [["Fe", "2g", 0, 0, 0.1009], ["Fe", "2g", 0, 0, 0.3029], ["Pt", "1c", 0.5, 0.5, 0], ["Pt", "2h", 0.5, 0.5, 0.2017], ["Pt", "2h", 0.5, 0.5, 0.4012], ["Cu", "1b", 0, 0, 0.5]], "relaxed_in": "r²SCAN", "starting_structure": "a calculated one from the Alexandria database"}, "values": {"mean_charges_e": {"Fe": 0.8, "Pt": -0.71, "Cu": 0.36}, "charges_of_unlike_sites_e": {"Pt1": -0.78, "Pt2": -0.78, "Pt3": -0.6}, "mean_basin_volumes_Å3": {"Fe": 10.0, "Pt": 17.6, "Cu": 10.3}}, "ground_state": {"method": "r²SCAN", "program": "our DFT code", "energy_above_hull_meV_per_atom": 18, "magnetic_order": "ferromagnetic"}, "run_times": {"this_property": ["Our DFT code, r²SCAN single point with Bader charges (10 atoms, 676 k-points, spin-polarised): 38 s on 16 vCPUs (AMD EPYC)."]}}